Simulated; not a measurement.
{"formula": "Ni3FeSe4", "space_group": "P-43m", "property": "quasiparticle band gap", "method": {"name": "G₀W₀ from HSE06, without phonons or spin–orbit coupling", "program": "VASP 6.6.1", "known_error": "In our tests on 15 magnetic insulators of 3d metals, G₀W₀ from HSE06 was within 0.45 eV of the measured gap, mostly an optical one, in five of divalent manganese, and 0.8 to 1.8 eV too wide in the others, but in one more, which r²SCAN leaves nearly without a gap, it was 1.1 eV too narrow."}, "notes": ["The remaining notes are on the crystal's structure and ground state.", "Without a U, r²SCAN can turn an insulating sulfide or selenide with moments into a metal, as r²SCAN did GaV₄S₈ in our tests, though most such metals had no gap in HSE06 either.", "r²SCAN can give a metal moments that are too large, or that the real one lacks, and can choose the wrong order."], "values": {"band_gap_eV": null}, "structure": {"cell": {"a": 5.376}, "sites": [["Ni", "3c", 0, 0.5, 0.5], ["Fe", "1b", 0.5, 0.5, 0.5], ["Se", "4e", 0.2481, 0.2481, 0.2481]], "relaxed_in": "r²SCAN", "starting_structure": "a calculated one from the Open Quantum Materials Database"}, "ground_state": {"method": "r²SCAN", "program": "our DFT code", "energy_above_hull_meV_per_atom": 37, "band_gap_eV": 0.0, "magnetic_order": "ferrimagnetic"}, "notes_on_the_results": {"notes": ["G₀W₀ gives no result, since VASP's run in HSE06 ended with no gap, and so would screen the crystal as a metal."]}, "run_times": {"this_property": ["Our DFT code, HSE06 single point with band energies, 4 runs (8 atoms, 5×5×5 k-mesh, spin-polarised): from 5.2 min (bands at 5 k-points) to 11 min (bands at 13 k-points) on 16 vCPUs (AMD EPYC), summing to 36 min.", "Our DFT code, PBEsol+U single point, 6 runs (8 atoms, 3×3×3 k-mesh, spin-polarised): 9 to 17 s each on 4 vCPUs (AMD EPYC), summing to 74 s.", "Our DFT code, PBEsol+U search for the lowest filling of the orbitals (8 atoms, 3×3×3 k-mesh, spin-polarised, light settings): 33 s on 4 vCPUs (AMD EPYC)."]}}